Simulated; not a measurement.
{"formula": "Mg2HgZnS4", "space_group": "I-42m", "property": "point defect", "of": {"defect": "Zn vacancy"}, "method": {"name": "DD-RSH-CAM supercell at one k-point, with the atoms held where r²SCAN left them after a search in PBEsol, and corrected for its size", "program": "VASP 6.6.1, with our DFT code for the band gap and the permittivities, and pydefect 0.10.1 for the correction"}, "notes": ["Charges from +4 to −2 were calculated, in a supercell of 48 atoms whose images lie 10.6 Å apart. There, at one mean-value k-point, away from Γ, VASP relaxed 39 defect structures with PBEsol, and then, with r²SCAN, the best at each charge that the defect held. A relaxation stops, often at its first step in the second functional, once it is predicted to gain under 4 meV more in the first or 8 meV in the second, and that gain is counted. One that runs out of steps may have up to 50 meV left. The size correction (after Kumagai and Oba) uses a static permittivity of 9.2 to 9.3 by axis.", "VASP then ran DD-RSH-CAM on seven of the defect's structures and on the perfect cell, with the atoms held. Those are the states that were stable in r²SCAN or might become so, and the hybrid hasn't tested any other charge. The valence-band top is the perfect cell's highest level, moved by r²SCAN's step from its k-point to the true top, and the gap of 3.5 eV is DD-RSH-CAM's by our DFT code. These values leave out spin–orbit coupling, which hardly changes the ground state's gap. DD-RSH-CAM's share of exact exchange falls from 100% at short range to 20% at long range, which is the inverse of the crystal's electronic permittivity, and is half way between at 0.4 Å.", "At a charge of 0 or above, the vacancy's holes can bond the anions around it in many ways. So further starting structures brought those anions together, or moved one towards the empty site. The most promising new structures, if any, were also relaxed in r²SCAN, and count where it finds them clearly lower. A still lower one isn't ruled out.", "Only the nearest neighbours are listed, so longer bonds may be left out.", "The remaining notes are on the crystal's structure and ground state.", "The gap in r²SCAN is typically 20 to 30% too narrow, by our tests."], "caution": "Some of these results are doubtful; see the notes after them.", "values": {"host_band_gap_eV": 3.52, "stable_charges": [4, 2, 0, -2], "further_charges_may_be_stable": true, "transition_levels": [{"charges": "+4/+2", "above_valence_band_eV": 0.57, "below_conduction_band_eV": 2.95}, {"charges": "+2/0", "above_valence_band_eV": 1.39, "below_conduction_band_eV": 2.13}, {"charges": "0/-2", "above_valence_band_eV": 1.94, "below_conduction_band_eV": 1.58}]}, "structure": {"cell": {"a": 5.691, "c": 11.155}, "sites": [["Mg", "4d", 0, 0.5, 0.25], ["Hg", "2a", 0, 0, 0], ["Zn", "2b", 0, 0, 0.5], ["S", "8i", 0.2326, 0.2326, 0.374]], "relaxed_in": "r²SCAN", "starting_structure": "a calculated one from the Alexandria database"}, "ground_state": {"method": "r²SCAN", "program": "our DFT code", "energy_above_hull_meV_per_atom": 29, "magnetic_order": "none"}, "notes_on_the_results": {"notes": ["As the Fermi level rises through the gap, the defect's charge goes from +4 to +2, then 0, then −2. (+4/+2) lies 0.57 eV above the valence-band top and 2.95 eV below the conduction-band bottom. It takes more than one electron at once (negative U), and there the charge +3 lies 0.56 eV higher. (+2/0) lies 1.39 eV above the valence-band top and 2.13 eV below the conduction-band bottom. It takes more than one electron at once, and there the charge +1 lies at most 1.39 eV higher (which is what a free hole adds to the charge of 0), so the size of any negative U isn't known. (0/−2) lies 1.94 eV above the valence-band top and 1.58 eV below the conduction-band bottom. It takes more than one electron at once (negative U), and there the charge −1 lies 0.31 eV higher.", "Counting from the valence-band top, the study from r²SCAN's energies, in HSE06's gap of 2.8 eV, has (+2/0) at 0.85 eV; (0/−1) at 1.40 eV; (−1/−2) at 1.45 eV. That puts (+2/0) 1.94 eV, (0/−1) 1.39 eV and (−1/−2) 1.33 eV below HSE06's conduction-band bottom. That study's energy at a charge of −1 isn't plain r²SCAN's, whose self-interaction tends to spread a carrier. The trapped hole's energy is taken from its orbital, as calculated in the same structure without that carrier.", "At a charge of −2, its 4 nearest S (at first 2.34 Å away) move about 0.05 Å inwards. At a charge of 0, its 4 nearest S (at first 2.34 Å away) move by up to 0.4 Å inwards, and two S have formed a bond of 2.11 Å. At a charge of +2, its 4 nearest S (at first 2.34 Å away) move about 0.45 Å inwards, and 4 atoms have between them formed 2 S–S bonds of 2.11 Å. At a charge of +4, one S atom nearby moves 2.0 Å, into the empty site, and then has 2 S at 2.01 to 2.09 Å, while one other S atom moves 1.8 Å towards the site, and 4 atoms have between them formed 3 S–S bonds of 2.01 to 2.10 Å.", "At a charge of +4, DD-RSH-CAM leaves a force of 0.8 eV/Å, net of any in the perfect cell, on an atom, so that state might gain up to some tenths of an eV by relaxing. With self-interaction taken out, the study in r²SCAN traps a hole 1.45 eV from the valence-band top, at a charge of −1. Methods can differ by half an eV or more on such a carrier, even on one structure.", "The study in r²SCAN has these doubts, which the hybrid hasn't tested. With the Fermi level at the valence-band top, Mg on Zn's site and a distant vacancy of Mg together cost 0.8 eV less, so there this vacancy may turn into such a pair."], "on_the_method": {"known_error": "This sort of defect wasn't checked systematically, but donors' levels deeper than 0.1 eV were 0.4 eV from measured ones on average, and anion vacancies' 0.2 eV."}}, "run_times": {"this_property": ["Our DFT code, r²SCAN DFPT permittivity and Born charges with their ground state (8 atoms, 75 k-points, further k-points of its own for the field's response): 35 s on 4 vCPUs (AMD EPYC).", "Our DFT code, RPA@r²SCAN dielectric matrix at one q-point with its ground state (8 atoms, 4 k-points, 754 empty bands, 150 eV screening cutoff): 17 s on 16 vCPUs (AMD EPYC).", "Our DFT code, DD-RSH-CAM single point (8 atoms, 75 k-points): 33 s on 16 vCPUs (AMD EPYC).", "Our DFT code, r²SCAN single point (8 atoms, 75 k-points): 4 s on 4 vCPUs (AMD EPYC).", "Our DFT code, HSE06 single point (8 atoms, 75 k-points): 25 s on 16 vCPUs (AMD EPYC).", "Our DFT code, r²SCAN single point with band energies (8 atoms, 5×5×5 k-mesh, bands at 4 k-points): 6 s on 4 vCPUs (AMD EPYC).", "Our DFT code, r²SCAN DFPT Γ-point phonons, permittivity and Born charges with their ground state (8 atoms, 75 k-points, further k-points of its own for the field's response): 23 s on 16 vCPUs (AMD EPYC).", "pydefect, finite-size charge corrections, 50 runs: 2 to 4 s each on 4 vCPUs, summing to 2.2 min.", "Its runs, timed or not, include those on the perfect crystal, and the semilocal search for the defect's structures."]}}